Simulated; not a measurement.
{"conductor": "RuAl (CsCl type)", "space_group": "Pm-3m (221)", "shape": "a free-standing (100) film with both faces ending in Al", "atoms_in_the_bare_cut's_repeat": "Al4Ru3", "cover_on_the_upper_face": "F", "nominal_thickness_nm_at_r²SCAN's_lattice": 1.04, "series": ["The (100) films of RuAl (CsCl type) with both faces ending in Al, with F on the upper face", "Covers on the 1.04 nm (100) film of RuAl (CsCl type) with both faces ending in Al"], "about": "The ballistic conductance counts the channels that are open along the current, with the atoms at rest. It's the most that this perfect periodic structure could pass, with ideal contacts, and isn't a resistivity: a real line conducts far less once it's longer than a mean free path, and roughness can scatter its surface's states most.", "method": "Plane-wave PAW DFT in VASP, in r²SCAN, PBEsol and RPBE, at 450 eV, with the datasets F, Al and Ru_pv, about 13 Å of vacuum and no dipole correction. The structure is r²SCAN's, and in PBEsol and RPBE it's scaled evenly to that method's own bulk volume, without being relaxed again. The self-consistent run, which gives the work function, has a Gaussian smearing of 0.06 eV, and k-points that span 60 Å or more. In its fixed potential we took the bands and their slopes at 578 k-points in r²SCAN, on a mesh that is 3 times as fine near the Fermi level. Our own script then continued each level linearly across its cell of that mesh, found the chemical potential at 300 K, and averaged the number of open channels over the electrons' energies. The bulk's values are calculated likewise, along the same direction. The nominal thickness is that of a layer that holds the conductor's atoms at the bulk's mean volume for an atom. The adsorption energy is over the bare film and half of a molecule of F2, at 0 K and with no zero-point energy, so a negative one binds. 1 fΩ m² is 10⁻¹⁵ Ω m², and one quantum is 77.5 µS.", "structure_found_by": "It's a flat cut through the crystal. It keeps r²SCAN's bulk lattice along its plane, in the shortest repeat. PBEsol relaxed all its atoms, both as cut and from a shaken start with no symmetry. The shaken one ended no lower, to within 4 meV, so r²SCAN then relaxed the other. Longer repeats and other packings weren't searched, so it needn't be the lowest form, and a real film might reconstruct or break up. One F atom in each 2 of those repeats was then set on the upper face at 6 places in turn, and the whole film was shaken and relaxed in PBEsol. Those ended up to 0.17 eV apart, and r²SCAN relaxed the lowest, in any symmetry that it nearly had and that cost it no energy. It did the same for the next that was over 0.02 eV higher, and this is the lower of the two. Other coverages, other orders and starts beneath the face weren't tried. The cover has one atom in every 2 repeats of the bare film, or 5.6 per nm². It's perfectly ordered, so it changes the bands but scatters nothing. Its atoms lie 4.2 Å apart, in rows that are 4.2 Å apart and run at 45° to [010] and 0° to [011]. r²SCAN's relaxation has 0.1 eV of smearing, and k-points that span 40 Å or more. With those it also tried a start with parallel moments and one with mixed signs. No moment of 0.1 μB stayed that lowers the cell by 3 meV, so the final runs start with no spin.", "tests": "Our sums gave free electrons' exact conductance within 1% in one, two and three dimensions, but they can miscount at a node or a small gap, usually upwards, unless the mesh there is very fine. Several metals' bulk conductances are within about 1% of those that a second code, our DFT code, gave by another method, and CoSi's and CuAl2's within 3%. A finer mesh moved most tested bulks' by at most about 1%. In seven films, of Cu, Ru, Mo, NiAl, MoP, CoSi and NbAs, a cutoff of 600 eV, 5 Å more vacuum, denser k-points or a finer mesh for the bands moved r²SCAN's conductance by at most 1.1%, its excess energy by 0.4% and its work function by 0.03 eV (0.7%). ", "lab_check": "The conductance hasn't been checked against measurements. The work functions missed our check, on 24 clean faces of ten elements, in films of 1.5 nm or more, against Derry, Kern and Worth's recommended values (as arXiv:1902.07811 quotes them). On average r²SCAN's were 0.28 eV (5.9%) off, PBEsol's 0.20 eV (4.2%) and RPBE's 0.41 eV (8.7%), mostly too low, where our mark was 5%. Their changes between faces were 38 to 43% off, against a mark of 35%, though about 89% had the right sign.", "results": {"r²SCAN": {"ballistic_conductance_along": {"[010]": {"in_quanta_of_2e2_over_h_per_nm_of_width": 11.6, "per_area_of_the_cross_section_per_fOhm_m2": 0.86, "the_bulk's_per_fOhm_m2": 1.27, "over_the_bulk's": 0.679, "over_the_bare_film's": 1.14, "quanta_with_the_chemical_potential_shifted_by_eV": {"-0.2": 13.5, "-0.1": 12.8, "+0.1": 9.66, "+0.2": 8.44}, "conductivity_over_the_bulk's_if_all_states_had_one_lifetime": 0.578}, "[011]": {"in_quanta_of_2e2_over_h_per_nm_of_width": 11.6, "per_area_of_the_cross_section_per_fOhm_m2": 0.858, "the_bulk's_per_fOhm_m2": 1.36, "over_the_bulk's": 0.631, "over_the_bare_film's": 1.15, "quanta_with_the_chemical_potential_shifted_by_eV": {"-0.2": 13.3, "-0.1": 12.6, "+0.1": 9.87, "+0.2": 8.76}, "conductivity_over_the_bulk's_if_all_states_had_one_lifetime": 0.578}}, "density_of_states_at_the_chemical_potential_per_eV_and_atom_of_the_conductor": 0.607, "the_bulk's_density_of_states": 0.773, "mean_of_the_two_faces'_work_functions_eV": 4.71, "adsorption_energy_eV_per_atom": -4.67}, "PBEsol": {"lengths_scaled_by": 0.9978, "ballistic_conductance_along": {"[010]": {"in_quanta_of_2e2_over_h_per_nm_of_width": 12.0, "per_area_of_the_cross_section_per_fOhm_m2": 0.89, "the_bulk's_per_fOhm_m2": 1.28, "over_the_bulk's": 0.695, "over_the_bare_film's": 1.1, "quanta_with_the_chemical_potential_shifted_by_eV": {"-0.2": 14.1, "-0.1": 13.2, "+0.1": 9.68, "+0.2": 8.44}, "conductivity_over_the_bulk's_if_all_states_had_one_lifetime": 0.557}, "[011]": {"in_quanta_of_2e2_over_h_per_nm_of_width": 11.9, "per_area_of_the_cross_section_per_fOhm_m2": 0.883, "the_bulk's_per_fOhm_m2": 1.37, "over_the_bulk's": 0.645, "over_the_bare_film's": 1.11, "quanta_with_the_chemical_potential_shifted_by_eV": {"-0.2": 13.9, "-0.1": 12.9, "+0.1": 9.82, "+0.2": 8.62}, "conductivity_over_the_bulk's_if_all_states_had_one_lifetime": 0.557}}, "density_of_states_at_the_chemical_potential_per_eV_and_atom_of_the_conductor": 0.678, "the_bulk's_density_of_states": 0.794, "mean_of_the_two_faces'_work_functions_eV": 4.69, "adsorption_energy_eV_per_atom": -4.46}, "RPBE": {"lengths_scaled_by": 1.0125, "ballistic_conductance_along": {"[010]": {"in_quanta_of_2e2_over_h_per_nm_of_width": 11.6, "per_area_of_the_cross_section_per_fOhm_m2": 0.852, "the_bulk's_per_fOhm_m2": 1.24, "over_the_bulk's": 0.686, "over_the_bare_film's": 1.12, "quanta_with_the_chemical_potential_shifted_by_eV": {"-0.2": 13.9, "-0.1": 13.0, "+0.1": 9.37, "+0.2": 8.2}, "conductivity_over_the_bulk's_if_all_states_had_one_lifetime": 0.562}, "[011]": {"in_quanta_of_2e2_over_h_per_nm_of_width": 11.5, "per_area_of_the_cross_section_per_fOhm_m2": 0.845, "the_bulk's_per_fOhm_m2": 1.33, "over_the_bulk's": 0.637, "over_the_bare_film's": 1.13, "quanta_with_the_chemical_potential_shifted_by_eV": {"-0.2": 13.7, "-0.1": 12.7, "+0.1": 9.53, "+0.2": 8.39}, "conductivity_over_the_bulk's_if_all_states_had_one_lifetime": 0.562}}, "density_of_states_at_the_chemical_potential_per_eV_and_atom_of_the_conductor": 0.7, "the_bulk's_density_of_states": 0.855, "mean_of_the_two_faces'_work_functions_eV": 4.6, "adsorption_energy_eV_per_atom": -4.34}}, "agreement_on_the_conductance_per_area": {"[010]": {"range_across_methods_as_percent_of_their_mean": 4, "it_is": "below the bulk's in every method"}, "[011]": {"range_across_methods_as_percent_of_their_mean": 4, "it_is": "below the bulk's in every method"}}, "inside_the_film": {"about": "In r²SCAN. The shares of the conductance along [010] weigh each state by its projections on the atoms' spheres, which favour d orbitals.", "layers": 7, "spacings_of_the_top_layers_in_the_bulk_and_here_A": [[1.492, 1.353], [1.492, 1.527], [1.492, 1.493]], "the_cover": {"atoms_per_nm2": 5.6, "height_over_the_conductor's_highest_atom_A": 1.68, "bonds_within_1.25_times_its_shortest_A": {"Al": [1.68]}, "percent_of_the_conductance": 0.7}, "percent_of_the_conductance_by_layer_from_the_top": [["Al2", 1.6], ["Ru2", 36.7], ["Al2", 1.2], ["Ru2", 39.1], ["Al2", 0.9], ["Ru2", 18.7], ["Al2", 1.2]]}, "structure_in_r²SCAN": {"repeat_A": [[2.983, 2.983, 0.0], [-2.983, 2.983, 0.0]], "currents'_directions": {"[010]": [1.0, 0.0, 0.0], "[011]": [0.707, 0.707, 0.0]}, "atoms_A": [["Al", 1.44, 1.498, 7.64], ["Ru", 2.931, 2.989, 8.871], ["Al", 1.44, 1.498, 10.433], ["Ru", 2.931, 2.989, 11.9], ["Al", 1.44, 1.498, 13.407], ["Ru", 2.931, 2.989, 14.919], ["Al", 1.44, 1.498, 16.381], ["Al", 1.44, 4.481, 7.639], ["Ru", 2.931, 5.972, 8.871], ["Al", 1.44, 4.481, 10.431], ["Ru", 2.931, 5.972, 11.9], ["Al", 1.44, 4.481, 13.378], ["Ru", 2.931, 5.972, 14.919], ["Al", 1.44, 4.481, 16.164], ["F", 1.44, 1.498, 18.059]]}, "run_times": ["r²SCAN relaxation of a bulk crystal, in VASP, 3 runs (1 to 2 atoms): 12 to 28 s each on 16 vCPUs (AMD EPYC).", "r²SCAN bands of a bulk crystal, in VASP (2 atoms): 431 s on 16 vCPUs (Intel Xeon).", "PBEsol relaxation of a bulk crystal, in VASP, 4 runs (1 to 2 atoms): 6 to 12 s each on 16 vCPUs (AMD EPYC, Intel Xeon).", "PBEsol bands of a bulk crystal, in VASP (2 atoms): 132 s on 16 vCPUs (Intel Xeon).", "RPBE relaxation of a bulk crystal, in VASP, 4 runs (1 to 2 atoms): 6 to 16 s each on 16 vCPUs (AMD EPYC).", "RPBE bands of a bulk crystal, in VASP (2 atoms): 176 s on 16 vCPUs (Intel Xeon).", "PBEsol relaxation of a film, in VASP, 10 runs (7 to 15 atoms): 64 to 1,643 s each on 16 vCPUs (AMD EPYC, Intel Xeon).", "r²SCAN relaxation of a film, in VASP, 3 runs (7 to 15 atoms): 167 to 862 s each on 16 vCPUs (AMD EPYC).", "r²SCAN single point of a film, in VASP, 7 runs (7 to 15 atoms): 101 to 1,058 s each on 16 vCPUs (AMD EPYC, Intel Xeon).", "r²SCAN bands of a film, in VASP, 2 runs (7 to 15 atoms): 3,374 to 4,898 s each on 16 vCPUs (AMD EPYC, Intel Xeon).", "r²SCAN single point of a bulk crystal, in VASP, 2 runs (1 to 2 atoms): 20 to 62 s each on 16 vCPUs (AMD EPYC, Intel Xeon).", "PBEsol bands of a film, in VASP, 2 runs (7 to 15 atoms): 835 to 2,987 s each on 16 vCPUs (AMD EPYC).", "PBEsol single point of a bulk crystal, in VASP, 2 runs (1 to 2 atoms): 5 to 20 s each on 16 vCPUs (AMD EPYC).", "RPBE bands of a film, in VASP, 2 runs (7 to 15 atoms): 711 to 2,402 s each on 16 vCPUs (Intel Xeon).", "RPBE single point of a bulk crystal, in VASP, 2 runs (1 to 2 atoms): 37 to 64 s each on 16 vCPUs (AMD EPYC).", "PBEsol relaxation of a film, in VASP, which ended unfinished, 2 runs (15 atoms): 2,069 to 2,205 s each on 16 vCPUs (AMD EPYC, Intel Xeon).", "r²SCAN relaxation of a molecule, in VASP, 2 runs (2 atoms): 22 to 31 s each on 16 vCPUs (AMD EPYC).", "r²SCAN single point of a molecule, in VASP (2 atoms): 42 s on 16 vCPUs (AMD EPYC).", "PBEsol single point of a film, in VASP (7 atoms): 98 s on 16 vCPUs (Intel Xeon).", "PBEsol relaxation of a molecule, in VASP, 2 runs (2 atoms): 6 to 47 s each on 16 vCPUs (AMD EPYC).", "PBEsol single point of a molecule, in VASP (2 atoms): 12 s on 16 vCPUs (AMD EPYC).", "RPBE single point of a film, in VASP (7 atoms): 89 s on 16 vCPUs (AMD EPYC).", "RPBE relaxation of a molecule, in VASP, 2 runs (2 atoms): 8 to 17 s each on 16 vCPUs (AMD EPYC).", "RPBE single point of a molecule, in VASP (2 atoms): 12 s on 16 vCPUs (AMD EPYC)."]}